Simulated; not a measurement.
{"formula": "TmOI", "space_group": "P4/nmm", "property": "point defect", "of": {"defect": "interstitial O"}, "method": {"name": "r²SCAN+rVV10 supercell at one k-point, searched from several starting structures in PBEsol, corrected for its size, and set against HSE06's band edges", "program": "VASP 6.6.1, with our DFT code for the band edges and the permittivity, and pydefect 0.10.1 for the correction", "known_error": "This sort of defect wasn't checked systematically, but donors' levels deeper than 0.1 eV were 0.4 eV from measured ones on average, and anion vacancies' 0.6 eV, and localised holes were up to 0.8 eV too deep; formation energies were 0.5 eV off for Schottky and Frenkel pairs, nearly all in halides, and a like calculation of neutral oxygen vacancies was 0.8 eV off."}, "notes": ["I₂ and O₂ are taken as no richer than at 1000 K and 1 bar, and all else is at 0 K.", "Only its likeliest places were calculated, so a lower one may have been missed. Only the nearest neighbours are listed, so longer bonds may be left out. HSE06 often makes so wide a gap too narrow, by a few tenths of an eV or, in the widest, by over 2 eV, so levels may lie further from one edge or both than is given, and one just inside the true gap may be missed. The edges' error also passes into the formation energies of charged states, and of those with a shallow or localised carrier.", "The remaining notes are on the crystal's structure and ground state.", "Tm is calculated as trivalent, with its 4f electrons held in the core, so their moment and levels are left out. Its PAW file is pslibrary's, regenerated with an added f projector that was set by agreement with VASP.", "Tm's empty 4f level may really lie below the conduction band, and narrow the gap.", "The gap in r²SCAN+rVV10 is usually too narrow, unless a real 4f level lies inside it.", "With spin–orbit coupling a gap in r²SCAN+rVV10 is usually too narrow, so it needn't be nearer the real one than the gap without.", "The ground state's values with spin–orbit coupling are our DFT code's without it, plus the changes that VASP finds in r²SCAN, since our DFT code can't add it with our PAW files that hold 4f electrons in the core."], "caution": "Some of these results are doubtful; see the notes after them.", "structure": {"origin_choice": 2, "cell": {"a": 3.85, "c": 9.156}, "sites": [["Tm", "2c", 0.25, 0.25, 0.1155], ["O", "2a", 0.75, 0.25, 0], ["I", "2c", 0.25, 0.25, 0.6786]], "relaxed_in": "r²SCAN+rVV10", "starting_structure": "a measured one from the Crystallography Open Database"}, "values": {"host_band_gap_eV": 4.27, "stable_charges": [0, -1, -2], "further_charges_may_be_stable": true, "transition_levels": [{"charges": "0/-1", "above_valence_band_eV": null, "below_conduction_band_eV": null}, {"charges": "-1/-2", "above_valence_band_eV": 2.9, "below_conduction_band_eV": 1.37, "kind": "hole localised at the defect"}], "formation_energy_with_fermi_level_at_valence_band_top_eV": {"0": 3.4, "-1": 5.64, "-2": 8.54}, "formation_energy_with_fermi_level_in_mid_gap_eV": 3.4, "growth_for_these_energies": {"favours_the_defect": "most", "chemical_potentials_from_elements_at_0_K_eV": {"O": -3.91}, "in_equilibrium_with": ["I₂ gas at 1000 K and 1 bar", "solid Tm₂O₃ from the Materials Project"]}, "opposite_growth": {"chemical_potentials_from_elements_at_0_K_eV": {"O": -7.16}, "in_equilibrium_with": ["elemental Tm", "solid TmI₃ (structure by analogy)"], "adds_to_formation_energy_eV": 3.25}, "unpaired_electrons": {"0": 0, "-1": 1, "-2": 0}, "capture_of_a_carrier": {"charge_before": -1, "captures": "electron", "zero_phonon_line_eV": 1.37, "relaxation_energy_eV": 1.03, "mean_phonon_energy_meV": null, "huang_rhys_factor": null, "classical_barrier_to_nonradiative_capture_eV": null, "emission_peak_if_radiative_eV": null, "emission_width_at_300_K_eV": null}}, "ground_state": {"method": "r²SCAN+rVV10", "program": "our DFT code", "energy_above_hull_meV_per_atom": 0, "magnetic_order_without_4f_moments": "none"}, "notes_on_the_results": {"notes": ["Charges from 0 to −2 were calculated, in a supercell of 48 atoms whose images lie 10.9 Å apart. There, at one mean-value k-point, away from Γ, VASP relaxed a range of defect structures with PBEsol, and then, with r²SCAN+rVV10, the best at each charge that the defect held. A relaxation stops, often at its first step in the second functional, once it is predicted to gain under 4 meV more in the first or 8 meV in the second, and that gain is counted. One that runs out of steps may have up to 50 meV left. The size correction (after Kumagai and Oba) uses a static permittivity of 5.8 to 15.6 by axis.", "Aligned by the mean electrostatic potential, HSE06's valence-band top lies 0.34 eV below r²SCAN+rVV10's, and its conduction-band bottom 0.23 eV above r²SCAN+rVV10's, whose gap is 3.70 eV with the supercell's settings. These values leave out spin–orbit coupling, which narrows the ground state's gap by 0.22 eV. The 4f electrons of Tm are held in the core, so any band edge, level or trapping that they would bring is left out. Unless it is said below, a deep level stays put while those edges move, so its depth changes by that edge's shift.", "The level (0/−1) isn't settled, since if the localised hole comes out too deep, it comes out too near the valence band. The crossing (0/−2) doesn't depend on that, and lies 2.57 eV above the valence-band top. At the level (−1/−2) the hole is localised on and around one I (one with 4 Tm neighbours). Its energy is taken from the orbital that it empties, in the distorted cell with that orbital filled, since r²SCAN would spread it out, and moves with the valence-band top from r²SCAN to HSE06.", "At a charge of −2, it has 2 Tm at 2.01 Å, and 2 I atoms have moved 0.8 to 0.9 Å away from it. At a charge of 0, it has 1 I at 1.99 Å and 2 Tm at 2.33 Å. At a charge of −1 the defect has the localised hole. 37% of its orbital is on one I, with 33% on one O and 6% on another I nearby. The first I's 4 bonds to Tm, of 2.97 to 3.97 Å, change by between −0.15 and +0.19 Å. The I moves 0.32 Å relative to those neighbours.", "The competing phases have Tm only as trivalent, so a real phase with another valence could raise the defect's least cost. From its element at 0 K, whatever else that would form, it costs 3.91 eV less.", "At a charge of −1 the defect can capture an electron from the conduction-band bottom, which frees 1.37 eV. The atoms then move, and give 1.03 eV to phonons, so the emission peaks at 0.34 eV. Of that relaxation, 0.17 eV is the correction for the cell's size, mostly for the ions' polarisation beyond it. The motion and its forces are only those within the cell. By the forces that set off that motion, the phonons' mean energy is 44 meV, and so the Huang–Rhys factor is 23. That makes the band 0.50 eV wide at half its height in the cold, and 0.60 eV at 300 K. The two states' parabolas cross 0.03 eV up, which is the classical barrier to capture without light. The atoms can also come to rest in another structure, as the check of that charge shows, and the energy that they give to phonons includes the further fall from there. Any error in HSE06's gap passes into these energies. One pair of parabolas doesn't describe a move with two such ends, so the phonons' energy, the Huang–Rhys factor, the width and the barrier can't be trusted. By these energies so much of what the capture frees goes to phonons that it would hardly give light, so its peak and width are only for information. In our tests in GaN, this method's emission peaks were 0.15 to 0.9 eV too low.", "No run was made at a positive charge, since the search stops where PBEsol shows no level of the defect's own for more holes, so such a state isn't ruled out. Its structures include those of a second search, for the crystal's doping limits, which chooses its own starting structures and charges. As a check, the structure that traps the hole was relaxed in r²SCAN+rVV10 without it, at a charge of −2. It ended in another structure, 0.13 eV above the state that is counted, or 0.09 eV above it with the size correction.", "By this method a hole also traps itself in the perfect crystal, by perhaps 0.25 eV, so no more than the rest of its depth binds it to the defect.", "These numbers aren't settled, and are only for information. Counted from the valence-band top, the runs put the level (0/−1) at 2.24 eV.", "The remaining notes are on the crystal's structure and ground state.", "Learned potentials relaxed some other structures of this formula and put them higher, and DFT didn't calculate them, so one may still be lower.", "The ground state's band edges weren't searched for again with spin–orbit coupling, so its gap with that may be too wide."]}, "run_times": {"this_property": ["Our DFT code, r²SCAN single point, 2 runs (6 atoms): 8 s (294 k-points) and 10 s (72 k-points) on 4 vCPUs (Intel Xeon).", "Our DFT code, r²SCAN single point with band energies, 3 runs (6 atoms): from 6 s (72 k-points, bands at 13 k-points) to 8 s (72 k-points, bands at 65 k-points) on 4 vCPUs (Intel Xeon), summing to 20 s.", "Our DFT code, HSE06 single point with band energies (6 atoms, 36 k-points, bands at 1 k-point): 10 s on 16 vCPUs (AMD EPYC).", "Our DFT code, r²SCAN DFPT Γ-point phonons, permittivity and Born charges with their ground state (6 atoms, 72 k-points, 480-point k-mesh for the field's response in a reduced basis, 1,536-point k-mesh for the sum of the electric susceptibility): 11 min on 4 vCPUs (Intel Xeon).", "pydefect, finite-size charge corrections, 14 runs: 1 to 4 s each on 4 vCPUs, summing to 35 s.", "A calculation may also rest on runs that weren't added for it.", "Its runs, timed or not, include those on the perfect crystal, and any on an element, but not those behind its hull of competing phases."]}}